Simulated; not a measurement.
{"formula": "MgMn2Si4O12", "space_group": "C2", "property": "dielectric response", "method": {"name": "r²SCAN+U (U = 1.7 eV on Mn) finite displacements for the vibrations and the Born charges, by forces and Berry phases, and HSE06 perturbation theory for the electronic permittivity, at 0 K, in its magnetic order", "program": "dft", "known_error": "In our tests of this method on magnetic insulators in which HSE06 gave a value, most of them with a U, the electronic permittivity was typically 5% from the measured one (12 crystals, whose mean errors reached 10%), and the static one typically 7% (15, many measured at room temperature, whose mean errors reached 21%)."}, "notes": ["Perturbation theory here doesn't take r²SCAN with spin, so the electronic permittivity is HSE06's, on the same structure.", "The indices and the reflectance, at normal incidence, hold well below the gap and above the vibrations, and the polarisability is by Clausius and Mossotti's relation. A single permittivity is a mean over directions, and the single index and the reflectance follow from the mean electronic permittivity. The principal indices are listed lowest first, and the birefringence is their spread.", "Tensors have x along a and y in the plane of a and b, and a Born tensor is that of the atom at its site's listed position, with a row for each direction of the field. An element's sites are numbered in the structure's order.", "The listed frequencies are harmonic, at Γ and transverse, with each degenerate set given once. Stability away from Γ wasn't calculated.", "The static permittivity is for a cell that keeps its shape, so it leaves out any part from a piezoelectric strain.", "The remaining notes are on the crystal's structure and ground state.", "In our tests on oxides, the gap in r²SCAN with a U missed measured ones by 0.5 eV on average, and was about as often too wide as too narrow.", "r²SCAN+U can choose the wrong magnetic order, or give one to a crystal that really has none."], "caution": "Some of these results are doubtful; see the notes after them.", "structure": {"cell": {"a": 9.511, "b": 8.487, "c": 5.39, "beta": 108.12}, "sites": [["Mg", "2a", 0, -0.0006, 0], ["Mn", "2a", 0, 0.3727, 0], ["Mn", "2b", 0, 0.1908, 0.5], ["Si", "4c", 0.1986, 0.6876, 0.9718], ["Si", "4c", 0.2007, 0.8644, 0.4788], ["O", "4c", 0.1197, 0.1887, 0.9275], ["O", "4c", 0.1215, 0.0347, 0.4082], ["O", "4c", 0.1213, 0.3521, 0.4207], ["O", "4c", 0.1379, 0.7788, 0.6935], ["O", "4c", 0.1392, 0.7923, 0.1771], ["O", "4c", 0.1436, 0.5108, 0.9632]], "relaxed_in": "r²SCAN+U (U = 1.7 eV on Mn)", "starting_structure": "a calculated one from the Materials Project"}, "values": {"static_permittivity": 7.79, "electronic_permittivity": 3.2, "ionic_permittivity": 4.58, "refractive_index": 1.79, "principal_refractive_indices": [1.709, 1.824, 1.835], "birefringence": 0.125, "reflectance_below_the_gap": 0.08, "electronic_polarisability_Å3_per_formula_unit": 20.9, "static_permittivity_tensor": [[7.61, 0, -0.06], [0, 7.59, 0], [-0.06, 0, 8.15]], "electronic_permittivity_tensor": [[3.35, 0, -0.09], [0, 3.33, 0], [-0.09, 0, 2.94]], "born_charges_e": [{"site": "Mg", "mean": 2.21, "tensor": [[2.01, 0, 0], [0, 2.34, 0], [0.14, 0, 2.28]]}, {"site": "Mn1", "mean": 3.27, "tensor": [[3.44, 0, -0.27], [0, 3.62, 0], [0.02, 0, 2.75]]}, {"site": "Mn2", "mean": 3.21, "tensor": [[3.51, 0, -0.47], [0, 3.39, 0], [-0.44, 0, 2.73]]}, {"site": "Si1", "mean": 3.61, "tensor": [[3.62, 0.84, -0.07], [0.46, 3.92, 0.16], [-0.11, -0.02, 3.3]]}, {"site": "Si2", "mean": 3.63, "tensor": [[3.85, -0.64, 0.33], [-0.79, 3.4, -0.51], [-0.13, -0.16, 3.62]]}, {"site": "O1", "mean": -1.97, "tensor": [[-2.33, 0.46, -0.23], [0.57, -1.8, -0.09], [-0.15, -0.12, -1.78]]}, {"site": "O2", "mean": -1.94, "tensor": [[-1.82, 1.06, -0.05], [1.0, -2.53, 0.16], [0.07, -0.07, -1.47]]}, {"site": "O3", "mean": -1.9, "tensor": [[-2.5, -0.72, -0.24], [-0.89, -1.44, 0.11], [-0.09, 0.19, -1.76]]}, {"site": "O4", "mean": -1.86, "tensor": [[-1.64, -0.2, 0.35], [-0.11, -1.62, 0.69], [0.32, 0.75, -2.32]]}, {"site": "O5", "mean": -1.94, "tensor": [[-1.64, 0.38, 0.19], [0.39, -1.81, -0.63], [0.2, -0.6, -2.37]]}, {"site": "O6", "mean": -1.98, "tensor": [[-2.03, -1.38, 0.1], [-1.09, -2.79, 0.07], [0.01, -0.01, -1.1]]}], "infrared_active_frequencies_cm-1": [124, 132, 144, 171, 178, 190, 206, 214, 220, 227, 235, 251, 263, 282, 286, 292, 305, 318, 328, 339, 348, 363, 368, 389, 390, 415, 417, 430, 441, 459, 477, 477, 519, 521, 539, 542, 562, 581, 631, 682, 761, 762, 845, 878, 889, 949, 949, 968, 991, 998, 1023, 1051, 1064, 1077], "permittivity_that_each_adds": [0.03, 0.02, 0.05, 0.0, 0.0, 0.1, 0.11, 0.05, 0.29, 0.11, 0.02, 0.21, 0.02, 0.01, 0.21, 0.03, 0.19, 0.32, 0.01, 0.0, 0.09, 0.02, 0.0, 0.0, 0.09, 0.16, 0.31, 0.4, 0.02, 0.19, 0.04, 0.08, 0.02, 0.02, 0.1, 0.09, 0.08, 0.04, 0.07, 0.0, 0.0, 0.01, 0.08, 0.0, 0.19, 0.12, 0.16, 0.02, 0.12, 0.05, 0.04, 0.0, 0.03, 0.12], "other_optical_frequencies_cm-1": [], "highest_polar_longitudinal_frequency_cm-1": 1188}, "ground_state": {"method": "r²SCAN+U", "program": "dft", "energy_above_hull_meV_per_atom": 59, "magnetic_order": "ferrimagnetic"}, "notes_on_the_results": {"notes": ["Of the 4.58 that the ions add to the mean permittivity, 0.40 comes from the vibration at 430 cm⁻¹ (kinetic energy 72% O, 15% Mn and 12% Si). The lowest vibration that adds 0.1 or more is at 190 cm⁻¹ (48% Mg, 25% Mn and 24% O), and adds 0.10. The polar vibrations' mean frequency, weighted by what each adds and taken over inverse squares, is 346 cm⁻¹. That leaves out those under 190 cm⁻¹, which together add only 0.10.", "The lowest optical vibration's kinetic energy is 73% O and 16% Mn, and the highest one's 72% O and 28% Si.", "Where the gap without exact exchange is narrow or closed, as it is here, HSE06's electronic permittivity can be far off.", "For comparison, the crystal was relaxed again and calculated wholly in PBEsol, with a U of 3.9 eV on Mn. Its volume there is 0.4% larger. Its gap on the k-mesh is then 1.29 eV. That gives a mean electronic permittivity of 3.72 and a static one of 8.50, with the lowest vibration at 117 cm⁻¹. That relaxation, and any run in PBEsol with phonons or Berry phases, count in this record's times, but not in its values.", "The remaining notes are on the crystal's structure and ground state.", "Learned potentials relaxed some other structures of this formula and put them higher, and DFT didn't calculate them, so one may still be lower.", "In rougher runs, whose k-points may differ, another magnetic order lies only 2.3 meV per Mn above the one that is given, and has a gap in r²SCAN+U that is about 0.5 eV wider."]}, "run_times": {"this_property": ["r²SCAN+U finite-difference Γ-point phonons with their ground state (19 atoms, 75 k-points, spin-polarised): 13 min on 16 vCPUs (Intel Xeon).", "r²SCAN+U single point with Berry-phase polarisation, 58 runs (19 atoms, 150 k-points, spin-polarised): 9 to 67 s each on 16 vCPUs, summing to 29 min.", "HSE06 single point (19 atoms, 30 k-points, spin-polarised): 4.0 min on 16 vCPUs (Intel Xeon).", "HSE06 DFPT permittivity and Born charges with their ground state (19 atoms, 30 k-points, further k-points of its own for the field's response, spin-polarised): 5.6 min on 32 vCPUs (Intel Xeon).", "PBEsol+U single point, 4 runs (19 atoms, spin-polarised): from 16 s (30 k-points, light settings) to 47 s (48 k-points) on 4 vCPUs (Intel Xeon), summing to 1.9 min.", "PBEsol+U single point (19 atoms, 196 k-points, spin-polarised): 25 s on 16 vCPUs (Intel Xeon).", "PBEsol+U search for the lowest filling of the orbitals, 2 runs (19 atoms, 12 k-points, spin-polarised, light settings): 11 to 19 s each on 4 vCPUs (Intel Xeon).", "PBEsol+U relaxation (19 atoms, 48 k-points, spin-polarised, 6 steps): 14 s on 16 vCPUs (Intel Xeon).", "PBEsol+U single point with band energies, 3 runs (19 atoms, 196 k-points, spin-polarised): from 16 s (bands at 107 k-points) to 31 s (bands at 17 k-points) on 16 vCPUs, summing to 69 s.", "PBEsol+U DFPT Γ-point phonons, permittivity and Born charges with their ground state (19 atoms, 75 k-points, further k-points of its own for the field's response, spin-polarised): 3.6 min on 16 vCPUs (Intel Xeon).", "Together these used 17 vCPU-hours."]}}